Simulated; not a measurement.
{"step": "SiH4* + I* → SiH3* + HI*", "face": "ScSi(010)", "about": "Part of a network of reactions for the thermal atomic layer deposition of ScSi on itself. The slab was cut from the crystal at rev-vdW-DF2's lattice (a = 3.975, b = 9.870, c = 3.658 Å), and is 7.6 Å thick, with its lowest 50% of atoms held and Sc and Si outermost. In rev-vdW-DF2 it had the lowest surface energy of 26 endings of 9 low-index faces that aren't polar, each in its smallest cell, at chemical potentials midway between those of the film's equilibria with its two neighbouring solids. In rev-vdW-DF2's tests of this slab with Cl, CO and an adatom, a finer k-mesh than the energies' moved an energy of adsorption by up to 0.01 eV (0.6%), a wider cell (where the site was the same) by 0.007 eV (0.3%), and more held layers by 0.02 eV (1.1%), where the percentages are of those energies' mean size. Its low work function can bring the program's warning of density in the vacuum, but 7.5 Å more vacuum moved the energies of HN(CH₃)₂, CH₃ and Br by at most 0.001 eV (0.1% of their binding).", "method": "Plane-wave PAW DFT in our DFT code. rev-vdW-DF2 made the structures and vibrations, from starts that learned potentials proposed, and r²SCAN+rVV10, optB88-vdW and RPBE are single points on those structures. optB88-vdW is close kin to rev-vdW-DF2, so their agreement shows little, and RPBE has no dispersion, so it binds large fragments too weakly. A star marks what is adsorbed. Each fragment is alone in its cell on a clean face, where a film that grows is crowded and rough. Energies are electronic, with no zero-point energy unless they say so. The slab is Sc32Si32, with its lowest 32 atoms held, in a cell of 1.16 nm² by 25 Å, with a dipole correction. Its k-mesh is 2×2 shifted for structures and 3×3 for energies, which are extrapolated from a Gaussian smearing of 0.2 eV. Each energy had a search for lower electronic states. rev-vdW-DF2's also tested for a magnet, and the other methods have spin only where it found one. Reactants and products are each at their lowest found, and apart, from runs that aren't among those timed here. For a metal complex that any cycle doses, a whole silane, H2, O2, O3 and N2O, that is only among the forms in which it lands from the gas.", "search": "The learned potential PET-MAD began 36 scans and 80 guesses with the bonds half made, and refined the lowest.", "known_errors": ["Against 9 binding energies of H, O and small molecules on Ru, Rh and Ir, derived from measurements, the mean absolute error was 0.33 eV (29% of the mean size) in rev-vdW-DF2, 0.49 (43%) in r²SCAN+rVV10, 0.33 (29%) in optB88-vdW and 0.29 (25%) in RPBE. In rev-vdW-DF2, all of them were too strong. RPBE's error is mostly that of NH₃ and two alkanes, which it binds too weakly or not at all. In rev-vdW-DF2, 7 differences between them of over 0.2 eV (0.61 on average) were 25% off, and 100% had the right sign. So rev-vdW-DF2 missed our pass mark (0.2 eV and 25%, with differences under 50% off and 85% right in sign). Trends between faces are barely tested. No measured case had a halogen, a precursor or a large ligand, or was on Mo or a compound.", "A random 162 steps were searched again on PET-MAD alone, about three times as hard and from another seed. In rev-vdW-DF2 its top was over 0.1 eV lower (about 14% of a typical barrier) in 24, and that much higher in 11. Only 10 of the lower ones were converged saddles that lead to the products, and those were at most 0.5 eV lower.", "As a test of the program alone, VASP made r²SCAN+rVV10 single points on the same structures for 1099 steps of smaller fragments without spin. Its barriers differed from our DFT code's by a mean 0.004 eV (0.6% of their mean size), and by at most 0.03."], "outcome": "Its barrier is unknown, which doesn't show that the step is slow. DFT converged no saddle on the lowest proposed path, and gave no sound estimate of its top.", "reaction_energy_eV": {"rev-vdW-DF2": 2.14, "r²SCAN+rVV10": 2.37, "optB88-vdW": 2.2, "RPBE": 2.16, "range": "0.23 eV, 10% of their mean size (0.23 eV without RPBE)", "signs": "agree"}, "run_times": ["a search for a fragment's poses with the learned potential PET-MAD (69 atoms): 219 s on 16 vCPUs (AMD EPYC).", "a search for a step's saddles with the learned potential PET-MAD (70 atoms): 1,019 s on 16 vCPUs (Intel Xeon).", "rev-vdW-DF2 search for a saddle and its ends in our DFT code, with the learned potential PET-MAD choosing the steps (70 atoms): 433 s on 16 vCPUs (AMD EPYC).", "rev-vdW-DF2 relaxation of a slab in our DFT code (64 atoms): 66 s on 16 vCPUs (Intel Xeon).", "rev-vdW-DF2 single point on a slab in our DFT code, with a search for lower electronic states, 2 runs (64 atoms): 26 to 242 s each on 16 vCPUs (AMD EPYC, Intel Xeon).", "r²SCAN+rVV10 single point on a slab in our DFT code, with a search for lower electronic states (64 atoms): 99 s on 16 vCPUs (AMD EPYC).", "optB88-vdW single point on a slab in our DFT code, with a search for lower electronic states (64 atoms): 34 s on 16 vCPUs (AMD EPYC).", "RPBE single point on a slab in our DFT code, with a search for lower electronic states (64 atoms): 48 s on 16 vCPUs (Intel Xeon).", "rev-vdW-DF2 relaxation of a held top in our DFT code, with the learned potential PET-MAD choosing the steps (70 atoms): 94 s on 16 vCPUs (AMD EPYC)."]}